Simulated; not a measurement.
{"formula": "Li2CdPuCl8", "space_group": "P2/m", "property": "electric field gradients and quadrupole couplings", "method": {"name": "r²SCAN+U (U = 1 eV on Pu)", "program": "dft", "known_error": "In our tests on 74 crystals, none a known magnet or with a U, 83 quadrupole couplings lay typically 10% from the measured ones, but small ones can be far off, and in four salts with nearly degenerate d orbitals Fe's Mössbauer splittings were mostly 1.6 to 3 times too large."}, "notes": ["The gradients are for atoms at rest. Vzz is the tensor's principal value of largest size. A coupling is the size of eQVzz/h, for the isotope's tabulated quadrupole moment Q (Stone, IAEA, INDC(NDS)-0833, 2021). A site's number counts its element's sites in the structure's order.", "Spin–orbit coupling is left out, which can move the gradients at and beside Pu. In our tests it moved some heavy elements' by next to nothing, and Bi's in Bi₂Se₃ by over half.", "The gradients are those of the magnetic state, whose order, uneven filling of the orbitals or slight distortion can give a site a gradient or an asymmetry that the structure's symmetry forbids. Where it makes a site's atoms differ, the largest is given. An NQR line leaves out the hyperfine field of that order, which would split it.", "The remaining notes are on the crystal's structure and ground state.", "r²SCAN+U can choose the wrong magnetic order, or give one to a crystal that really has none."], "caution": "The crystal's structure or ground state is in some doubt; see the notes after the results.", "structure": {"cell": {"a": 6.033, "b": 7.934, "c": 6.235, "beta": 93.94}, "sites": [["Li", "2i", 0, 0.2235, 0], ["Cd", "1g", 0.5, 0, 0.5], ["Pu", "1h", 0.5, 0.5, 0.5], ["Cl", "2m", 0.2207, 0, 0.1807], ["Cl", "2n", 0.217, 0.5, 0.1708], ["Cl", "4o", 0.2761, 0.2577, 0.6749]], "relaxed_in": "r²SCAN+U (U = 1 eV on Pu)", "starting_structure": "a calculated one from the Alexandria database"}, "values": {"sites": {"Li": {"Vzz_1e21_V_per_m2": 0.081, "asymmetry": 0.38, "isotope": "7Li", "quadrupole_coupling_size_MHz": 0.078, "highest_NQR_line_MHz": 0.04}, "Cd": {"Vzz_1e21_V_per_m2": -11.0, "asymmetry": 0.24}, "Pu": {"Vzz_1e21_V_per_m2": null}, "Cl1": {"Vzz_1e21_V_per_m2": 10.7, "asymmetry": 0.52, "Vzz_axis": "towards a neighbouring Cd", "isotope": "35Cl", "quadrupole_coupling_size_MHz": 21.2, "highest_NQR_line_MHz": 11.1}, "Cl2": {"Vzz_1e21_V_per_m2": 6.66, "asymmetry": 0.62, "Vzz_axis": "towards a neighbouring Pu", "isotope": "35Cl", "quadrupole_coupling_size_MHz": 13.1, "highest_NQR_line_MHz": 6.99}, "Cl3": {"Vzz_1e21_V_per_m2": -7.49, "asymmetry": 0.31, "isotope": "35Cl", "quadrupole_coupling_size_MHz": 14.8, "highest_NQR_line_MHz": 7.51}}}, "ground_state": {"method": "r²SCAN+U", "program": "dft", "energy_above_hull_meV_per_atom": 32, "magnetic_order": "ferromagnetic", "kind_of_order_is_decided_in_this_method": false}, "notes_on_the_results": {"notes": ["In 10²¹ V/m², Vzz comes out as −28.0 (asymmetry 0.25) at Pu. That isn't given as a value, since the f shell may be partly filled, and this calculation can't be relied on for which of its orbitals are filled.", "By Löwdin's projections, Cl1's p orbital along the axis of Vzz holds 1.82 electrons, and the two across it 1.96 each on average; Cl2's p orbital along the axis of Vzz holds 1.72 electrons, and the two across it 1.85 each on average; Cl3's p orbital along the axis of Vzz holds 1.87 electrons, and the two across it 1.79 each on average. These counts move charge from anions to cations, so they compare only between sites with like neighbours, and to about 0.03 electron. In our tests an imbalance of under 0.2 electron followed the gradient poorly.", "The remaining notes are on the crystal's structure and ground state.", "The ground state's moments on plutonium are the spins alone, without the orbital moments that spin–orbit coupling brings. The real moments on plutonium, and their order, may be quite different, or they may vanish.", "The magnetic order is undecided, since the lowest states are too close to rank with confidence.", "The gap depends on the order: in r²SCAN+U and on the same k-points, another state, with opposed spins and no net moment, has a gap that is 0.06 eV wider.", "An order of the f orbitals strains the crystal by up to 0.5% and shifts atoms by up to 0.07 Å, which is averaged out in the structure that is given.", "The electrons with a U may settle in several states, and this is the lowest that a search found in this cell."]}, "run_times": {"this_property": ["r²SCAN+U single point with electric field gradients (12 atoms, 144 k-points, spin-polarised): 41 s on 16 vCPUs (Intel Xeon).", "r²SCAN+U single point (12 atoms, 144 k-points, spin-polarised): 62 s on 16 vCPUs (Intel Xeon).", "Together these used 27 vCPU-minutes."]}}